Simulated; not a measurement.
{"formula": "AgCuGa2O4", "space_group": "P-6m2", "property": "shifts of the vibrations at Γ with pressure", "method": {"name": "harmonic modes at Γ, from force constants by perturbation theory in r²SCAN, in cells with 2% less and more volume, with the shape and atoms relaxed", "program": "The DFT code, with our own scripts for the modes and their slopes", "known_error": "In our tests on 14 insulators without moments, half of 62 measured slopes, all under 10 cm⁻¹ per GPa, were met within 0.4, and nine in ten within 1.1."}, "notes": ["A Grüneisen parameter is −d ln ν/d ln V, and a slope is that times the frequency over the bulk modulus, both at zero pressure and 0 K.", "Under 50 cm⁻¹ neither a Grüneisen parameter nor a slope counts as a value, since a small error in the forces can change them much.", "In our tests, two codes' Grüneisen parameters differed by up to 0.15 for lines above 170 cm⁻¹, and mostly by up to 0.4 for those from 90 to 150, and none under 90 was compared. For a line near 90 cm⁻¹ that pressure softens fast, they were −5.9 and −4.4.", "Polar modes are taken at their transverse frequencies.", "The remaining notes are on the crystal's structure and ground state.", "r²SCAN binds monovalent Cu in oxides too weakly against divalent Cu and the metal, by about 0.1 eV for each Cu atom in our test against measurement. So it makes Cu₂O unstable against CuO and Cu, though the real one is stable.", "r²SCAN puts Cu's and Ag's filled d levels too high, so such a compound's gap is typically 0.8 to 1.5 eV too narrow, and can close."], "structure": {"cell": {"a": 2.976, "c": 11.924}, "sites": [["Ag", "1a", 0, 0, 0], ["Cu", "1d", "1/3", "2/3", 0.5], ["Ga", "2i", "2/3", "1/3", 0.2605], ["O", "2g", 0, 0, 0.1763], ["O", "2h", "1/3", "2/3", 0.3449]], "relaxed_in": "r²SCAN", "starting_structure": "a calculated one from the Open Quantum Materials Database"}, "values": {"highest_mode_slope_cm-1_per_GPa": 5.6, "highest_mode_gruneisen_parameter": 1.22, "least_gruneisen_parameter_of_modes_from_50_cm-1": -1.0, "modes": [{"frequency_cm-1": 44, "symmetry": "E″", "allowed_in": "Raman", "gruneisen_parameter": null, "slope_cm-1_per_GPa": null, "kinetic_energy_and_motion": "Ga 71%, O 29%"}, {"frequency_cm-1": 66, "symmetry": "E′", "allowed_in": "Raman and infrared", "gruneisen_parameter": -1.0, "slope_cm-1_per_GPa": -0.4, "kinetic_energy_and_motion": "Ag 70%"}, {"frequency_cm-1": 122, "symmetry": "E′", "allowed_in": "Raman and infrared", "gruneisen_parameter": -0.2, "slope_cm-1_per_GPa": -0.1, "kinetic_energy_and_motion": "Cu 68%, Ga 26%"}, {"frequency_cm-1": 214, "symmetry": "A2″", "allowed_in": "infrared", "gruneisen_parameter": 1.4, "slope_cm-1_per_GPa": 1.9, "kinetic_energy_and_motion": "Ag 58%, Cu 29%"}, {"frequency_cm-1": 220, "symmetry": "A1′", "allowed_in": "Raman", "gruneisen_parameter": 1.42, "slope_cm-1_per_GPa": 1.9, "kinetic_energy_and_motion": "Ga 85%, O 15%"}, {"frequency_cm-1": 330, "symmetry": "A2″", "allowed_in": "infrared", "gruneisen_parameter": 1.18, "slope_cm-1_per_GPa": 2.4, "kinetic_energy_and_motion": "Ga 48%, Cu 41%"}, {"frequency_cm-1": 361, "symmetry": "E″", "allowed_in": "Raman", "gruneisen_parameter": 1.96, "slope_cm-1_per_GPa": 4.4, "kinetic_energy_and_motion": "O 72%, Ga 28%"}, {"frequency_cm-1": 365, "symmetry": "E″", "allowed_in": "Raman", "gruneisen_parameter": 1.26, "slope_cm-1_per_GPa": 2.9, "kinetic_energy_and_motion": "O 99%"}, {"frequency_cm-1": 372, "symmetry": "E′", "allowed_in": "Raman and infrared", "gruneisen_parameter": 1.69, "slope_cm-1_per_GPa": 3.9, "kinetic_energy_and_motion": "O 81%, Ga 19%"}, {"frequency_cm-1": 387, "symmetry": "E′", "allowed_in": "Raman and infrared", "gruneisen_parameter": 1.26, "slope_cm-1_per_GPa": 3.0, "kinetic_energy_and_motion": "O 92%"}, {"frequency_cm-1": 577, "symmetry": "A2″", "allowed_in": "infrared", "gruneisen_parameter": 1.58, "slope_cm-1_per_GPa": 5.7, "kinetic_energy_and_motion": "O 83%"}, {"frequency_cm-1": 666, "symmetry": "A1′", "allowed_in": "Raman", "gruneisen_parameter": 1.3, "slope_cm-1_per_GPa": 5.4, "kinetic_energy_and_motion": "O 89%"}, {"frequency_cm-1": 718, "symmetry": "A1′", "allowed_in": "Raman", "gruneisen_parameter": 1.16, "slope_cm-1_per_GPa": 5.2, "kinetic_energy_and_motion": "O 95%; stretches Cu–O"}, {"frequency_cm-1": 740, "symmetry": "A2″", "allowed_in": "infrared", "gruneisen_parameter": 1.22, "slope_cm-1_per_GPa": 5.6, "kinetic_energy_and_motion": "O 90%; stretches Cu–O"}], "bulk_modulus_GPa": 161, "percent_change_of_axes_for_1_percent_of_volume": {"a": 0.41, "c": 0.18}}, "ground_state": {"method": "r²SCAN", "program": "dft", "energy_above_hull_meV_per_atom": 31, "magnetic_order": "none"}, "notes_on_the_results": {"notes": ["A separate calculation of its harmonic spectrum, by frozen waves, found no imaginary mode at its own wavevectors."]}, "run_times": {"this_property": ["r²SCAN relaxation in a fixed cell, 5 runs (8 atoms, 588 k-points): from 19 s (2 steps) to 37 s (4 steps) on 4 vCPUs (AMD EPYC), summing to 2.4 min.", "r²SCAN DFPT Γ-point phonons with their ground state, 4 runs (8 atoms): from 14 s (363 k-points) to 53 s (1,445 k-points) on 16 vCPUs (AMD EPYC), summing to 2.7 min.", "Together these used 53 vCPU-minutes."]}}